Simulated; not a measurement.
{"formula": "Sn2OBrF", "space_group": "Cmme", "property": "Mössbauer parameters", "of": {"nucleus": "119Sn"}, "method": {"name": "r²SCAN", "program": "dft", "known_error": "In our tests its isomer shifts missed 27 measured ones by 0.12 mm/s on average, and its splittings were typically a quarter off, and too large for tin(II)."}, "notes": ["The parameters are for atoms at rest. Velocities are for the γ ray of 23.87 keV. The splitting has the sign of eQVzz, for the excited level's tabulated quadrupole moment Q of −132 mb (Stone, IAEA, INDC(NDS)-0833, 2021).", "The isomer shift is against CaSnO₃ or SnO₂, from the density at the nucleus by a straight line that is fitted to the measured shifts of 27 sites. How well it ranks similar crystals hasn't been tested.", "Spin–orbit coupling is left out, which can move the gradients at and beside Sn. In our tests it moved some heavy elements' by next to nothing, and Bi's in Bi₂Se₃ by over half.", "The remaining notes are on the crystal's structure and ground state.", "The gap in r²SCAN is typically 20 to 30% too narrow, by our tests."], "structure": {"cell": {"a": 5.684, "b": 12.614, "c": 5.716}, "sites": [["Sn", "8m", 0, 0.0982, 0.2163], ["O", "4a", 0.25, 0, 0], ["Br", "4g", 0, 0.25, 0.7712], ["F", "4b", 0.25, 0, 0.5]], "relaxed_in": "r²SCAN", "starting_structure": "a calculated one, made by putting other elements into a structure from the Materials Project or the Crystallography Open Database and relaxing it with the learned potential PET-OMat"}, "values": {"sites": {"Sn": {"isomer_shift_mm_per_s": 3.88, "quadrupole_splitting_mm_per_s": 1.63, "Vzz_1e21_V_per_m2": -18.4, "asymmetry": 0.64, "Vzz_axis": "at 40° to its shortest bond (to O)"}}}, "ground_state": {"method": "r²SCAN", "program": "dft", "energy_above_hull_meV_per_atom": 34, "magnetic_order": "none"}, "notes_on_the_results": {"notes": ["By Löwdin's projections, Sn's valence shell holds 1.83 s and 1.28 p electrons, of which the p orbital along the axis of Vzz holds 0.53 electrons, and the two across it 0.38 each on average. These counts move charge from anions to cations, so they compare only between sites with like neighbours, and to about 0.03 electron. In our tests an imbalance of under 0.2 electron followed the gradient poorly. In a few test crystals an s electron was worth about +3.6 mm/s of shift, and a p electron −0.4."]}, "run_times": {"this_property": ["r²SCAN single point with electric field gradients (10 atoms, 200 k-points): 12 s on 4 vCPUs (Intel Xeon).", "r²SCAN single point (10 atoms, 200 k-points): 21 s on 4 vCPUs (Intel Xeon).", "Together these used 2.2 vCPU-minutes."]}}